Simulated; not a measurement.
{"formula": "Pu3Cl3F5", "space_group": "P-62m", "property": "relaxed structure and formation energy", "method": {"name": "r²SCAN+U (U = 1 eV on Pu)", "program": "dft", "known_error": "On 18 oxides and halides of Np and Pu in our tests, each left out of the fit of its elements' energies, it missed measured formation enthalpies by 0.04 eV per atom on average, but, partly against estimated enthalpies, it put some halides 0.05 to 0.27 too low."}, "notes": ["A learned potential took the relaxation's first steps, and DFT finished it. No distortion of lower symmetry was looked for, except any that an order of spins or orbitals brings, so the crystal may be unstable against one.", "The values with spin–orbit coupling rest on a further run, with no atom moved and the spins started along c. All the others leave it out.", "The hull is built from a list of measured and predicted phases of these elements, in the same method. Most of those were relaxed by a learned potential and then loosely by DFT, which in a few left the potential's cell as it was.", "The energies of the metals with a U, and of O₂, F₂ and Cl₂, each have a shift that is fitted to measured formation enthalpies.", "The density takes Pu's mass number as 244.", "The states at the Fermi level are averaged over about 0.1 eV.", "A label such as F1 counts that element's sites, in the structure's order.", "The formation energy is relative to Pu's fitted energy, Cl₂'s fitted energy and F₂'s fitted energy.", "Our list of phases has no other structure of this formula, so none was compared.", "The moments on plutonium are the spins alone, without the orbital moment, which opposes the spin and is usually as large or larger. The real moments on plutonium, and their order, may be quite different, and in many such metals they vanish. With five 5f electrons plutonium's real moment is about 1 μB at most, and with six it is zero, so a larger spin here doesn't mean a larger real moment.", "Plutonium has no stable isotope, so this crystal is radioactive.", "The formation energy isn't corrected for spin–orbit coupling.", "r²SCAN+U can choose the wrong magnetic order, or give one to a crystal that really has none."], "caution": "Some of these results are doubtful; see the notes after them.", "structure": {"cell": {"a": 7.364, "c": 5.516}, "sites": [["Pu", "3f", 0.3549, 0, 0], ["Cl", "3g", 0.3236, 0, 0.5], ["F", "2c", "1/3", "2/3", 0], ["F", "3f", 0.7142, 0, 0]], "relaxed_in": "r²SCAN+U (U = 1 eV on Pu)", "before_relaxation": {"source": "a calculated one from the Alexandria database", "space_group": "P-62m", "cell": {"a": 7.414, "c": 5.476}, "sites": [["Pu", "3f", 0.3551, 0, 0], ["Cl", "3g", 0.3402, 0, 0.5], ["F", "2c", "1/3", "2/3", 0], ["F", "3f", 0.7234, 0, 0]]}}, "values": {"formation_energy_eV_per_atom": -3.401, "energy_above_hull_meV_per_atom": 98, "band_gap_eV": 0.0, "states_at_fermi_level_per_eV_per_atom": 0.86, "unenhanced_sommerfeld_coefficient_mJ_per_K2_per_mol_of_atoms": 2.02, "density_g_per_cm3": 5.98, "volume_Å3_per_atom": 23.55, "magnetic_order": "ferromagnetic", "kind_of_order_is_decided_in_this_method": false, "net_moment_μB_per_formula_unit": 16.0, "band_gap_with_spin_orbit_eV": 0.0, "states_at_fermi_level_with_spin_orbit_per_eV_per_atom": 0.85, "dimensions_of_bonding": 3, "is_polar": false, "nearest_neighbours_Å": {"Pu–F": 2.38, "Pu–Cl": 2.77}, "neighbours": {"Pu": "5 F (2 at 2.38, 2 at 2.40 and 1 at 2.65 Å) and 2 Cl at 2.77 Å [distorted PuF₅Cl₂ pentagonal bipyramid]", "Cl": "2 Pu at 2.77 Å (170° apart)", "F1": "3 Pu at 2.38 Å", "F2": "3 Pu (2 at 2.40 and 1 at 2.65 Å)"}, "lowest_mixture_of_other_formulas": [{"formula": "PuF3", "space_group": "P6_3cm", "share_of_atoms": 0.606, "formation_energy_eV_per_atom": -4.229, "structure_is_by_analogy": true}, {"formula": "Pu2Cl5", "space_group": "C2/c", "share_of_atoms": 0.382, "formation_energy_eV_per_atom": -2.451, "structure_is_from": "OQMD"}, {"formula": "Pu", "share_of_atoms": 0.012}], "energy_above_that_mixture_meV_per_atom": 98}, "notes_on_the_results": {"notes": ["Through its 2 Cl and 5 F, Pu shares edges with 4 Pu, and corners with 4 Pu.", "The lowest calculated mixture of competing phases rests on the fitted energy of Pu, with which that metal's compounds can be off by 1 eV for each of its atoms. Alloys and other metal-rich compounds of Pu are left out in r²SCAN+U, and one of them might lower the mixture.", "The magnetic order is undecided, since the lowest states are too close to rank with confidence.", "Occupations of the f shells' natural orbitals, out of 1 for each spin, with U = 1 eV on Pu: Pu, majority 1.00 × 2, 0.99 × 3, 0.36, 0.04 and minority 0.03 × 2, 0.02, 0.01 × 3, 0.00. These 5f orbitals are found without spin–orbit coupling, which would mix them, so the real states are combinations of them.", "The electrons with a U may settle in several states, and this is the lowest that a search found in this cell.", "The crystal comes out as a metal with its U, which suits insulators: a U favours moments, and an order of charges or orbitals that would open a gap can be missed."]}, "run_times": {"relaxation_and_ground_state": ["The learned potential PET-OMat, first guess at the structure, which DFT may not use (11 atoms): 10 s on 4 vCPUs (AMD EPYC).", "r²SCAN+U single point, 8 runs (11 atoms, spin-polarised): from 37 s (36 k-points, light settings) to 2.7 min (150 k-points, light settings) on 4 vCPUs (Intel Xeon), summing to 11 min.", "r²SCAN+U single point, 13 runs (spin-polarised): from 42 s (22 atoms, 75 k-points, light settings) to 4.8 min (22 atoms, 216 k-points) on 16 vCPUs, summing to 25 min.", "r²SCAN+U search for the lowest filling of the orbitals, 2 runs (11 atoms, 12 k-points, spin-polarised, light settings): 31 to 34 s each on 4 vCPUs (Intel Xeon).", "r²SCAN+U relaxation (11 atoms, 175 k-points, spin-polarised, 7 steps): 55 s on 16 vCPUs (AMD EPYC).", "r²SCAN+U single point with band energies, 2 runs (11 atoms, 432 k-points, spin-polarised): 96 s (bands at 3 k-points) and 2.7 min (bands at 96 k-points) on 16 vCPUs (Intel Xeon).", "r²SCAN+U single point with density of states (11 atoms, 96 k-points, 768-point k-mesh for the density of states, spin-polarised): 61 s on 16 vCPUs (Intel Xeon).", "r²SCAN+U+SOC single point with density of states (11 atoms, 96 k-points, 768-point k-mesh for the density of states): 7.0 min on 16 vCPUs (Intel Xeon).", "Together these used 11 vCPU-hours."]}}